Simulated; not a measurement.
{"series": "On surfaces of Al₂O₃ that end in a halide, a metal atom takes 1 NMe₂ in exchange for the surface's halide", "what_changes": "the face or the site", "about": "These values are gathered from the members' own records, and the series may have further members that aren't given here. A pair of members is compared in the methods that have both. The methods disagree on it if two put it in opposite orders, each by more than any stated margin, and it's otherwise too close to tell if one is within that margin. Signs are counted likewise. A percentage is null where the mean size is within the margin. Agreement between methods doesn't show that they're right.", "quantities": [{"quantity": "the energy to take up the last ligand from its acid, in eV", "methods_and_checks": ["A model of a step in thermal atomic layer etching. Materials and reagents are varied systematically, so this pair needn't be a known or workable etch. Each value is the energy of its equation's right side less the left, so a large positive one is a very unfavourable step. What isn't in square brackets is a gas. Each gas is the one written molecule, though some would condense or form dimers, as those of Al and Ga do strongly. Plane-wave PAW DFT, with no zero-point terms. Learned potentials proposed the structures, r²SCAN+rVV10 converged them, and any other method is a single point on those. RPBE has no dispersion term, so can put a state that dispersion binds, as it does a large adsorbed molecule, far too high. This sort missed our check against the temperatures at which chlorosilanes and TiCl₄ begin to etch fluoride powders, which tests only an order. Over 17 cases, the energy of an atom's whole removal from one flat face in r²SCAN+rVV10 put 28 of 38 like pairs (74%) in the measured order, where the mark was 75% and chance gives 50%. Those cases rest on seven slabs, and no other ligand or sort of surface was tested. With two or more ligands on the atom, one search alone can miss a far lower form. "], "members": [{"member": "amorphous Al₂O₃ with 7.2 F per nm²", "note": "[surface] + HNMe₂ → [Al with 1 NMe₂] + HF. With 1 NMe₂, the Al atom has moved 3.0 Å from its site. NMe₂ is dimethylamide. The whole face can rebuild to a lower form. Its own record lists a doubt.", "r²SCAN+rVV10": 0.58, "HSE06-D3(BJ)": 0.5, "rev-vdW-DF2": 0.35, "RPBE": 0.59, "ωB97M-V": 0.38}, {"member": "fluorinated α-Al₂O₃(0001), with 10.2 F per nm²", "note": "[surface] + HNMe₂ → [Al with 1 NMe₂] + HF. It starts from a rebuilt surface, 0.97 eV below the prepared one in r²SCAN+rVV10, in which the Al atom has moved 5.5 Å and has 3 F and 3 O as neighbours. NMe₂ is dimethylamide. Its own record lists a doubt.", "r²SCAN+rVV10": -0.09, "HSE06-D3(BJ)": -0.25, "rev-vdW-DF2": -0.13, "RPBE": 0.35, "ωB97M-V": -0.18}, {"member": "fluorinated α-Al₂O₃(0001), with 15.3 F per nm²", "note": "[surface] + HNMe₂ → [Al with 1 NMe₂] + HF. NMe₂ is dimethylamide. Its own record lists a doubt.", "r²SCAN+rVV10": 2.0, "HSE06-D3(BJ)": 1.82, "rev-vdW-DF2": 1.97, "RPBE": 2.78, "ωB97M-V": 1.87}], "agreement": {"margin": 0.03, "all methods but RPBE": {"on_each_member's_sign": {"agree": 3, "disagree": 0}, "on_each_pair's_order": {"agree": 3, "disagree": 0}}, "all methods": {"on_each_member's_sign": {"agree": 2, "disagree": 1}, "on_each_pair's_order": {"agree": 3, "disagree": 0}}, "HSE06-D3(BJ) against r²SCAN+rVV10": {"on_each_member's_sign": {"agree": 3, "disagree": 0}, "on_each_pair's_order": {"agree": 3, "disagree": 0}, "mean_difference": -0.14, "mean_absolute_difference_as_percent_of_the_mean_size": 15.7, "mean_absolute_difference_in_changes_between_members_as_percent_of_their_mean_size": 4.8}, "rev-vdW-DF2 against r²SCAN+rVV10": {"on_each_member's_sign": {"agree": 3, "disagree": 0}, "on_each_pair's_order": {"agree": 3, "disagree": 0}, "mean_difference": -0.1, "mean_absolute_difference_as_percent_of_the_mean_size": 11.2, "mean_absolute_difference_in_changes_between_members_as_percent_of_their_mean_size": 9.6}, "ωB97M-V against r²SCAN+rVV10": {"on_each_member's_sign": {"agree": 3, "disagree": 0}, "on_each_pair's_order": {"agree": 3, "disagree": 0}, "mean_difference": -0.14, "mean_absolute_difference_as_percent_of_the_mean_size": 15.7, "mean_absolute_difference_in_changes_between_members_as_percent_of_their_mean_size": 5.3}, "RPBE against r²SCAN+rVV10": {"on_each_member's_sign": {"agree": 2, "disagree": 1}, "on_each_pair's_order": {"agree": 3, "disagree": 0}, "mean_difference": 0.41, "mean_absolute_difference_as_percent_of_the_mean_size": 46.1, "mean_absolute_difference_in_changes_between_members_as_percent_of_their_mean_size": 36.8}}}, {"quantity": "the energy for the atom to leave with its ligands, in eV", "methods_and_checks": ["A model of a step in thermal atomic layer etching. Materials and reagents are varied systematically, so this pair needn't be a known or workable etch. Each value is the energy of its equation's right side less the left, so a large positive one is a very unfavourable step. What isn't in square brackets is a gas. Each gas is the one written molecule, though some would condense or form dimers, as those of Al and Ga do strongly. Plane-wave PAW DFT, with no zero-point terms. Learned potentials proposed the structures, r²SCAN+rVV10 converged them, and any other method is a single point on those. RPBE has no dispersion term, so can put a state that dispersion binds, as it does a large adsorbed molecule, far too high. This sort missed our check against the temperatures at which chlorosilanes and TiCl₄ begin to etch fluoride powders, which tests only an order. Over 17 cases, the energy of an atom's whole removal from one flat face in r²SCAN+rVV10 put 28 of 38 like pairs (74%) in the measured order, where the mark was 75% and chance gives 50%. Those cases rest on seven slabs, and no other ligand or sort of surface was tested. With two or more ligands on the atom, one search alone can miss a far lower form. "], "members": [{"member": "amorphous Al₂O₃ with 7.2 F per nm²", "note": "[Al with 1 NMe₂] → [vacancy] + AlF₂(NMe₂). With 1 NMe₂, the Al atom has moved 3.0 Å from its site. The whole face can rebuild to a lower form. Its own record lists a doubt.", "r²SCAN+rVV10": 3.63, "HSE06-D3(BJ)": 3.55, "rev-vdW-DF2": 3.26, "RPBE": 2.08, "ωB97M-V": 3.64}, {"member": "fluorinated α-Al₂O₃(0001), with 10.2 F per nm²", "note": "[Al with 1 NMe₂] → [vacancy] + AlF₂(NMe₂). It starts from a rebuilt surface, 0.97 eV below the prepared one in r²SCAN+rVV10, in which the Al atom has moved 5.5 Å and has 3 F and 3 O as neighbours. Its own record lists a doubt.", "r²SCAN+rVV10": 5.43, "HSE06-D3(BJ)": 5.37, "rev-vdW-DF2": 4.86, "RPBE": 3.43, "ωB97M-V": 5.35}, {"member": "fluorinated α-Al₂O₃(0001), with 15.3 F per nm²", "note": "[Al with 1 NMe₂] → [vacancy] + AlF₂(NMe₂). Its own record lists a doubt.", "r²SCAN+rVV10": 3.75, "HSE06-D3(BJ)": 3.61, "rev-vdW-DF2": 2.88, "RPBE": 0.59, "ωB97M-V": 3.67}], "agreement": {"margin": 0.03, "all methods but RPBE": {"on_each_member's_sign": {"agree": 3, "disagree": 0}, "on_each_pair's_order": {"agree": 2, "disagree": 1}}, "all methods": {"on_each_member's_sign": {"agree": 3, "disagree": 0}, "on_each_pair's_order": {"agree": 2, "disagree": 1}}, "HSE06-D3(BJ) against r²SCAN+rVV10": {"on_each_member's_sign": {"agree": 3, "disagree": 0}, "on_each_pair's_order": {"agree": 3, "disagree": 0}, "mean_difference": -0.0933, "mean_absolute_difference_as_percent_of_the_mean_size": 2.2, "mean_absolute_difference_in_changes_between_members_as_percent_of_their_mean_size": 4.4}, "rev-vdW-DF2 against r²SCAN+rVV10": {"on_each_member's_sign": {"agree": 3, "disagree": 0}, "on_each_pair's_order": {"agree": 2, "disagree": 1}, "mean_difference": -0.603, "mean_absolute_difference_as_percent_of_the_mean_size": 14.1, "mean_absolute_difference_in_changes_between_members_as_percent_of_their_mean_size": 27.8}, "ωB97M-V against r²SCAN+rVV10": {"on_each_member's_sign": {"agree": 3, "disagree": 0}, "on_each_pair's_order": {"agree": 2, "disagree": 0, "too_close_to_tell": 1}, "mean_difference": -0.05, "mean_absolute_difference_as_percent_of_the_mean_size": 1.3, "mean_absolute_difference_in_changes_between_members_as_percent_of_their_mean_size": 5.0}, "RPBE against r²SCAN+rVV10": {"on_each_member's_sign": {"agree": 3, "disagree": 0}, "on_each_pair's_order": {"agree": 2, "disagree": 1}, "mean_difference": -2.24, "mean_absolute_difference_as_percent_of_the_mean_size": 52.4, "mean_absolute_difference_in_changes_between_members_as_percent_of_their_mean_size": 89.4}}}, {"quantity": "the energy of the whole removal from this site, in eV", "methods_and_checks": ["A model of a step in thermal atomic layer etching. Materials and reagents are varied systematically, so this pair needn't be a known or workable etch. Each value is the energy of its equation's right side less the left, so a large positive one is a very unfavourable step. What isn't in square brackets is a gas. Each gas is the one written molecule, though some would condense or form dimers, as those of Al and Ga do strongly. Plane-wave PAW DFT, with no zero-point terms. Learned potentials proposed the structures, r²SCAN+rVV10 converged them, and any other method is a single point on those. RPBE has no dispersion term, so can put a state that dispersion binds, as it does a large adsorbed molecule, far too high. This sort missed our check against the temperatures at which chlorosilanes and TiCl₄ begin to etch fluoride powders, which tests only an order. Over 17 cases, the energy of an atom's whole removal from one flat face in r²SCAN+rVV10 put 28 of 38 like pairs (74%) in the measured order, where the mark was 75% and chance gives 50%. Those cases rest on seven slabs, and no other ligand or sort of surface was tested. With two or more ligands on the atom, one search alone can miss a far lower form. "], "members": [{"member": "amorphous Al₂O₃ with 7.2 F per nm²", "note": "[surface] + HNMe₂ → [vacancy] + AlF₂(NMe₂) + HF. The whole face can rebuild to a lower form. Its own record lists a doubt.", "r²SCAN+rVV10": 4.21, "HSE06-D3(BJ)": 4.04, "rev-vdW-DF2": 3.6, "RPBE": 2.67, "ωB97M-V": 4.02}, {"member": "fluorinated α-Al₂O₃(0001), with 10.2 F per nm²", "note": "[surface] + HNMe₂ → [vacancy] + AlF₂(NMe₂) + HF. It starts from a rebuilt surface, 0.97 eV below the prepared one in r²SCAN+rVV10, in which the Al atom has moved 5.5 Å and has 3 F and 3 O as neighbours. Its own record lists a doubt.", "r²SCAN+rVV10": 5.35, "HSE06-D3(BJ)": 5.12, "rev-vdW-DF2": 4.73, "RPBE": 3.78, "ωB97M-V": 5.17}, {"member": "fluorinated α-Al₂O₃(0001), with 15.3 F per nm²", "note": "[surface] + HNMe₂ → [vacancy] + AlF₂(NMe₂) + HF. Its own record lists a doubt.", "r²SCAN+rVV10": 5.75, "HSE06-D3(BJ)": 5.43, "rev-vdW-DF2": 4.85, "RPBE": 3.37, "ωB97M-V": 5.53}], "agreement": {"margin": 0.03, "all methods but RPBE": {"on_each_member's_sign": {"agree": 3, "disagree": 0}, "on_each_pair's_order": {"agree": 3, "disagree": 0}}, "all methods": {"on_each_member's_sign": {"agree": 3, "disagree": 0}, "on_each_pair's_order": {"agree": 2, "disagree": 1}}, "HSE06-D3(BJ) against r²SCAN+rVV10": {"on_each_member's_sign": {"agree": 3, "disagree": 0}, "on_each_pair's_order": {"agree": 3, "disagree": 0}, "mean_difference": -0.24, "mean_absolute_difference_as_percent_of_the_mean_size": 4.7, "mean_absolute_difference_in_changes_between_members_as_percent_of_their_mean_size": 9.7}, "rev-vdW-DF2 against r²SCAN+rVV10": {"on_each_member's_sign": {"agree": 3, "disagree": 0}, "on_each_pair's_order": {"agree": 3, "disagree": 0}, "mean_difference": -0.71, "mean_absolute_difference_as_percent_of_the_mean_size": 13.9, "mean_absolute_difference_in_changes_between_members_as_percent_of_their_mean_size": 18.8}, "ωB97M-V against r²SCAN+rVV10": {"on_each_member's_sign": {"agree": 3, "disagree": 0}, "on_each_pair's_order": {"agree": 3, "disagree": 0}, "mean_difference": -0.197, "mean_absolute_difference_as_percent_of_the_mean_size": 3.9, "mean_absolute_difference_in_changes_between_members_as_percent_of_their_mean_size": 2.6}, "RPBE against r²SCAN+rVV10": {"on_each_member's_sign": {"agree": 3, "disagree": 0}, "on_each_pair's_order": {"agree": 2, "disagree": 1}, "mean_difference": -1.83, "mean_absolute_difference_as_percent_of_the_mean_size": 35.9, "mean_absolute_difference_in_changes_between_members_as_percent_of_their_mean_size": 54.5}}}, {"quantity": "the energy to take up the last ligand from another reagent, in eV", "methods_and_checks": ["A model of a step in thermal atomic layer etching. Materials and reagents are varied systematically, so this pair needn't be a known or workable etch. Each value is the energy of its equation's right side less the left, so a large positive one is a very unfavourable step. What isn't in square brackets is a gas. Each gas is the one written molecule, though some would condense or form dimers, as those of Al and Ga do strongly. Plane-wave PAW DFT, with no zero-point terms. Learned potentials proposed the structures, r²SCAN+rVV10 converged them, and any other method is a single point on those. RPBE has no dispersion term, so can put a state that dispersion binds, as it does a large adsorbed molecule, far too high. This sort missed our check against the temperatures at which chlorosilanes and TiCl₄ begin to etch fluoride powders, which tests only an order. Over 17 cases, the energy of an atom's whole removal from one flat face in r²SCAN+rVV10 put 28 of 38 like pairs (74%) in the measured order, where the mark was 75% and chance gives 50%. Those cases rest on seven slabs, and no other ligand or sort of surface was tested. With two or more ligands on the atom, one search alone can miss a far lower form. "], "members": [{"member": "amorphous Al₂O₃ with 7.2 F per nm²", "note": "[surface] + Ga(NMe₂)₃ → [Al with 1 NMe₂] + GaF(NMe₂)₂. With 1 NMe₂, the Al atom has moved 3.0 Å from its site. The whole face can rebuild to a lower form. Its own record lists a doubt.", "r²SCAN+rVV10": -0.15, "HSE06-D3(BJ)": -0.19, "rev-vdW-DF2": -0.35, "RPBE": -0.32, "ωB97M-V": -0.32}, {"member": "fluorinated α-Al₂O₃(0001), with 10.2 F per nm²", "note": "[surface] + Ga(NMe₂)₃ → [Al with 1 NMe₂] + GaF(NMe₂)₂. It starts from a rebuilt surface, 0.97 eV below the prepared one in r²SCAN+rVV10, in which the Al atom has moved 5.5 Å and has 3 F and 3 O as neighbours. Its own record lists a doubt.", "r²SCAN+rVV10": -0.82, "HSE06-D3(BJ)": -0.93, "rev-vdW-DF2": -0.82, "RPBE": -0.56, "ωB97M-V": -0.88}, {"member": "fluorinated α-Al₂O₃(0001), with 15.3 F per nm²", "note": "[surface] + Ga(NMe₂)₃ → [Al with 1 NMe₂] + GaF(NMe₂)₂. Its own record lists a doubt.", "r²SCAN+rVV10": 1.27, "HSE06-D3(BJ)": 1.14, "rev-vdW-DF2": 1.28, "RPBE": 1.87, "ωB97M-V": 1.17}], "agreement": {"margin": 0.03, "all methods but RPBE": {"on_each_member's_sign": {"agree": 3, "disagree": 0}, "on_each_pair's_order": {"agree": 3, "disagree": 0}}, "all methods": {"on_each_member's_sign": {"agree": 3, "disagree": 0}, "on_each_pair's_order": {"agree": 3, "disagree": 0}}, "HSE06-D3(BJ) against r²SCAN+rVV10": {"on_each_member's_sign": {"agree": 3, "disagree": 0}, "on_each_pair's_order": {"agree": 3, "disagree": 0}, "mean_difference": -0.0933, "mean_absolute_difference_as_percent_of_the_mean_size": 12.5, "mean_absolute_difference_in_changes_between_members_as_percent_of_their_mean_size": 4.3}, "rev-vdW-DF2 against r²SCAN+rVV10": {"on_each_member's_sign": {"agree": 3, "disagree": 0}, "on_each_pair's_order": {"agree": 3, "disagree": 0}, "mean_difference": -0.0633, "mean_absolute_difference_as_percent_of_the_mean_size": 9.4, "mean_absolute_difference_in_changes_between_members_as_percent_of_their_mean_size": 10.0}, "ωB97M-V against r²SCAN+rVV10": {"on_each_member's_sign": {"agree": 3, "disagree": 0}, "on_each_pair's_order": {"agree": 3, "disagree": 0}, "mean_difference": -0.11, "mean_absolute_difference_as_percent_of_the_mean_size": 14.7, "mean_absolute_difference_in_changes_between_members_as_percent_of_their_mean_size": 5.3}, "RPBE against r²SCAN+rVV10": {"on_each_member's_sign": {"agree": 3, "disagree": 0}, "on_each_pair's_order": {"agree": 3, "disagree": 0}, "mean_difference": 0.23, "mean_absolute_difference_as_percent_of_the_mean_size": 46.0, "mean_absolute_difference_in_changes_between_members_as_percent_of_their_mean_size": 36.8}}}, {"quantity": "the energy of the whole removal from this site by that reagent, in eV", "methods_and_checks": ["A model of a step in thermal atomic layer etching. Materials and reagents are varied systematically, so this pair needn't be a known or workable etch. Each value is the energy of its equation's right side less the left, so a large positive one is a very unfavourable step. What isn't in square brackets is a gas. Each gas is the one written molecule, though some would condense or form dimers, as those of Al and Ga do strongly. Plane-wave PAW DFT, with no zero-point terms. Learned potentials proposed the structures, r²SCAN+rVV10 converged them, and any other method is a single point on those. RPBE has no dispersion term, so can put a state that dispersion binds, as it does a large adsorbed molecule, far too high. This sort missed our check against the temperatures at which chlorosilanes and TiCl₄ begin to etch fluoride powders, which tests only an order. Over 17 cases, the energy of an atom's whole removal from one flat face in r²SCAN+rVV10 put 28 of 38 like pairs (74%) in the measured order, where the mark was 75% and chance gives 50%. Those cases rest on seven slabs, and no other ligand or sort of surface was tested. With two or more ligands on the atom, one search alone can miss a far lower form. "], "members": [{"member": "amorphous Al₂O₃ with 7.2 F per nm²", "note": "[surface] + Ga(NMe₂)₃ → [vacancy] + AlF₂(NMe₂) + GaF(NMe₂)₂. The whole face can rebuild to a lower form. Its own record lists a doubt.", "r²SCAN+rVV10": 3.48, "HSE06-D3(BJ)": 3.36, "rev-vdW-DF2": 2.91, "RPBE": 1.76, "ωB97M-V": 3.32}, {"member": "fluorinated α-Al₂O₃(0001), with 10.2 F per nm²", "note": "[surface] + Ga(NMe₂)₃ → [vacancy] + AlF₂(NMe₂) + GaF(NMe₂)₂. It starts from a rebuilt surface, 0.97 eV below the prepared one in r²SCAN+rVV10, in which the Al atom has moved 5.5 Å and has 3 F and 3 O as neighbours. Its own record lists a doubt.", "r²SCAN+rVV10": 4.61, "HSE06-D3(BJ)": 4.44, "rev-vdW-DF2": 4.04, "RPBE": 2.87, "ωB97M-V": 4.47}, {"member": "fluorinated α-Al₂O₃(0001), with 15.3 F per nm²", "note": "[surface] + Ga(NMe₂)₃ → [vacancy] + AlF₂(NMe₂) + GaF(NMe₂)₂. Its own record lists a doubt.", "r²SCAN+rVV10": 5.01, "HSE06-D3(BJ)": 4.75, "rev-vdW-DF2": 4.16, "RPBE": 2.46, "ωB97M-V": 4.84}], "agreement": {"margin": 0.03, "all methods but RPBE": {"on_each_member's_sign": {"agree": 3, "disagree": 0}, "on_each_pair's_order": {"agree": 3, "disagree": 0}}, "all methods": {"on_each_member's_sign": {"agree": 3, "disagree": 0}, "on_each_pair's_order": {"agree": 2, "disagree": 1}}, "HSE06-D3(BJ) against r²SCAN+rVV10": {"on_each_member's_sign": {"agree": 3, "disagree": 0}, "on_each_pair's_order": {"agree": 3, "disagree": 0}, "mean_difference": -0.183, "mean_absolute_difference_as_percent_of_the_mean_size": 4.2, "mean_absolute_difference_in_changes_between_members_as_percent_of_their_mean_size": 9.2}, "rev-vdW-DF2 against r²SCAN+rVV10": {"on_each_member's_sign": {"agree": 3, "disagree": 0}, "on_each_pair's_order": {"agree": 3, "disagree": 0}, "mean_difference": -0.663, "mean_absolute_difference_as_percent_of_the_mean_size": 15.2, "mean_absolute_difference_in_changes_between_members_as_percent_of_their_mean_size": 18.3}, "ωB97M-V against r²SCAN+rVV10": {"on_each_member's_sign": {"agree": 3, "disagree": 0}, "on_each_pair's_order": {"agree": 3, "disagree": 0}, "mean_difference": -0.157, "mean_absolute_difference_as_percent_of_the_mean_size": 3.6, "mean_absolute_difference_in_changes_between_members_as_percent_of_their_mean_size": 2.0}, "RPBE against r²SCAN+rVV10": {"on_each_member's_sign": {"agree": 3, "disagree": 0}, "on_each_pair's_order": {"agree": 2, "disagree": 1}, "mean_difference": -2.0, "mean_absolute_difference_as_percent_of_the_mean_size": 45.9, "mean_absolute_difference_in_changes_between_members_as_percent_of_their_mean_size": 54.2}}}]}